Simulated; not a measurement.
{"material": "amorphous Si₇₁H₁₉O₁₀ at 2.207 g/cm³", "family": "covalent amorphous films", "design": {"base": "Si", "second": "H", "second_percent": 19, "third": "O", "third_percent": 10, "fourth": null, "fourth_percent": 0, "packing": 97}, "nominal_atomic_percent": {"H": 19.0, "O": 10.0, "Si": 71.0}, "method": "One cell of this glass, which learned potentials quenched from the melt and DFT then relaxed. One cell's values scatter about the glass's. Springs hindered gas molecules from forming while it was hot, and where there is Si they also hinder any O from bonding to C or H. The density is an input. So fast a quench leaves far more dangling bonds than a real film has, and the composition may really crystallise or unmix. VASP then calculated the cells in r²SCAN+rVV10 at one k-point, without spin. A learned potential proposes how the ions follow a strain or a field, and directions in which it slides are pinned. That can leave one cell's modulus a fifth too high. The moduli are Voigt's averages, an upper bound. Neighbours are counted within 0.4 Å of the sum of their covalent radii but not across four-membered rings, and their means are over the atoms other than hydrogen. The mean bond length averages each kind of bond's median, and leaves out bonds to hydrogen. The formation energy is from the elements' crystals and molecules, with no correction. The electrons' responses are plain r²SCAN's. The spectrum is of independent electrons on a finer mesh, with the empty bands raised by HSE06's shift. The index is at 633 nm, from ε∞ in a finite field, with that spectrum's dispersion.", "check_against_measurements": {"summary": "Against measurements on deposited films, at their measured densities, this method's mean error, and its root-mean-square error in a change, were: Young's modulus 15% high and 31% (9 cases, and 4 with no value); index 31% high and 76% (10 cases, and 7 with no value); dielectric constant κ 4% low and 23% (13 cases, and 1 with no value). Over amorphous materials of all sorts, they were 1% high and 2% for 50 bond lengths, and 1% high and 13% for 53 coordination numbers. The index did no better than predicting no change. No formation energy or thermal conductivity was compared.", "properties": {"Young's modulus": {"bar": "missed, with an error in a change of 31%, against a bar of 22% and 143% for predicting no change", "least_change_taken_as_resolved": "37%"}, "dielectric constant κ": {"bar": "missed, with an error in a change of 23%, against a bar of 15% and 40% for predicting no change", "least_change_taken_as_resolved": "27%"}, "mean bond length": {"bar": "missed, with an error in a change of 2.7% among films, against a bar of 2% and 22% for predicting no change", "least_change_taken_as_resolved": "4%"}, "mean coordination number": {"bar": "missed, with an error in a change of 13% (15% among films), against a bar of 10% and 69% for predicting no change", "least_change_taken_as_resolved": "17%"}}, "failed": {"refractive index": "an error in a change of 76%, against a bar of 3.5% and 18% for predicting no change"}}, "atoms_in_the_cell": {"H": 22, "O": 12, "Si": 83}, "density_g_per_cm3": 2.207, "youngs_modulus_gpa": 92.947, "mean_coordination": 3.768, "mean_bond_length_angstrom": 2.244, "formation_energy_ev_per_atom": -0.216, "pressure_gpa": 2.119, "static_dielectric_constant": 12.583, "refractive_index": 3.52, "bulk_modulus_gpa": 63.716, "shear_modulus_gpa": 36.975, "electronic_dielectric_constant": 10.618, "hse06_gap_between_levels_at_gamma_ev": 0.685, "failures": [], "structure_from_the_learned_potential": {"cubic_cell_side_angstrom": 12.418, "positions_angstrom": {"H": [[7.004, 4.398, 2.554], [10.296, 4.755, 0.902], [4.343, 7.448, 4.361], [12.416, 6.335, 0.999], [6.167, 6.375, 3.134], [7.008, 12.172, 10.475], [12.024, 11.584, 11.226], [8.189, 5.064, 12.219], [2.957, 2.388, 4.266], [1.42, 11.009, 1.752], [8.771, 6.934, 11.202], [6.849, 6.66, 0.191], [10.674, 10.22, 0.586], [2.039, 8.852, 10.557], [10.832, 11.75, 2.298], [2.792, 6.961, 10.035], [4.044, 5.23, 3.476], [1.117, 4.883, 9.474], [1.489, 5.734, 3.08], [8.481, 6.096, 1.78], [4.449, 9.691, 0.749], [4.548, 7.285, 11.832]], "O": [[10.334, 7.798, 2.002], [4.145, 7.485, 1.861], [1.053, 4.124, 0.674], [10.952, 3.894, 3.366], [9.69, 6.121, 4.004], [9.802, 11.837, 11.274], [2.431, 6.305, 0.271], [2.237, 2.046, 1.851], [0.194, 8.851, 1.106], [0.027, 7.772, 3.569], [12.02, 2.143, 1.604], [4.835, 5.156, 0.816]], "Si": [[0.097, 10.139, 6.59], [1.533, 7.072, 3.745], [2.943, 3.217, 7.306], [9.91, 10.28, 11.753], [2.936, 2.333, 9.503], [10.475, 4.833, 4.632], [9.041, 8.79, 8.484], [7.059, 10.003, 8.373], [1.012, 2.516, 0.87], [4.955, 2.238, 6.452], [10.655, 4.33, 10.249], [3.847, 6.134, 9.399], [8.655, 2.116, 0.422], [3.497, 9.341, 8.223], [7.085, 3.157, 3.377], [10.833, 9.226, 9.897], [6.672, 6.959, 7.363], [7.41, 11.421, 5.004], [7.223, 10.303, 1.824], [11.661, 2.229, 10.255], [7.367, 12.412, 2.9], [11.175, 2.299, 3.006], [4.784, 3.68, 0.042], [2.793, 11.396, 7.325], [2.8, 11.716, 4.951], [1.759, 6.597, 6.016], [9.337, 10.125, 4.66], [9.143, 3.629, 6.296], [1.488, 8.417, 7.465], [4.012, 6.54, 0.555], [4.974, 10.778, 1.629], [8.872, 1.835, 9.318], [12.201, 1.455, 4.923], [8.88, 1.757, 2.692], [3.502, 5.469, 7.158], [4.726, 0.186, 0.177], [6.69, 2.098, 9.919], [5.033, 6.176, 4.052], [7.318, 11.96, 7.213], [1.319, 1.689, 11.11], [10.365, 1.615, 6.346], [5.495, 8.92, 7.041], [2.289, 10.094, 11.334], [0.433, 11.62, 4.769], [3.794, 1.983, 1.257], [0.674, 12.021, 8.256], [5.775, 0.954, 8.133], [11.188, 10.737, 3.336], [4.352, 4.008, 10.209], [12.278, 5.21, 6.067], [7.392, 7.415, 11.459], [6.13, 6.605, 9.622], [10.981, 6.841, 7.164], [5.62, 5.394, 6.112], [10.95, 10.868, 8.284], [10.383, 9.072, 6.464], [6.609, 4.341, 9.324], [9.409, 4.246, 12.245], [6.478, 10.769, 10.478], [9.404, 0.167, 7.802], [0.951, 5.646, 0.129], [4.078, 10.189, 3.722], [9.106, 6.994, 2.755], [0.166, 5.685, 10.309], [6.839, 3.47, 5.68], [6.382, 1.906, 12.209], [0.786, 3.016, 6.441], [7.707, 9.646, 12.062], [12.265, 7.599, 8.994], [7.793, 8.77, 3.524], [6.0, 9.561, 4.863], [12.062, 1.74, 7.996], [0.928, 11.84, 10.614], [3.939, 1.319, 4.593], [8.948, 4.223, 8.596], [11.669, 8.641, 2.425], [3.011, 8.465, 2.614], [8.85, 6.539, 7.93], [4.222, 11.225, 10.754], [3.816, 0.238, 8.982], [9.894, 1.051, 11.227], [1.656, 9.666, 1.123], [5.483, 1.512, 2.856]]}}, "structure_relaxed_by_dft": {"cubic_cell_side_angstrom": 12.418, "positions_angstrom": {"H": [[7.008, 4.41, 2.563], [10.323, 4.769, 0.873], [4.307, 7.438, 4.333], [12.408, 6.309, 0.964], [6.165, 6.45, 3.066], [7.027, 12.175, 10.491], [12.005, 11.554, 11.226], [8.205, 5.072, 12.151], [2.981, 2.411, 4.282], [1.424, 11.026, 1.755], [8.817, 6.984, 11.256], [6.889, 6.671, 0.278], [10.658, 10.234, 0.593], [1.978, 8.798, 10.612], [10.807, 11.729, 2.315], [2.812, 7.06, 9.987], [4.082, 5.211, 3.434], [1.158, 4.876, 9.422], [1.5, 5.71, 3.072], [8.493, 6.063, 1.783], [4.478, 9.718, 0.727], [4.558, 7.323, 11.817]], "O": [[10.323, 7.791, 2.008], [4.135, 7.527, 1.846], [1.105, 4.106, 0.636], [11.008, 3.929, 3.31], [9.686, 6.112, 4.02], [9.779, 11.838, 11.255], [2.425, 6.342, 0.273], [2.24, 2.031, 1.844], [0.183, 8.86, 1.11], [0.022, 7.761, 3.572], [12.03, 2.143, 1.584], [4.82, 5.187, 0.796]], "Si": [[0.088, 10.174, 6.618], [1.52, 7.05, 3.738], [2.969, 3.255, 7.307], [9.883, 10.289, 11.759], [2.902, 2.355, 9.512], [10.509, 4.824, 4.603], [9.004, 8.758, 8.529], [7.03, 9.985, 8.403], [1.027, 2.503, 0.845], [4.981, 2.248, 6.481], [10.696, 4.334, 10.211], [3.867, 6.183, 9.406], [8.658, 2.136, 0.399], [3.489, 9.353, 8.232], [7.098, 3.171, 3.385], [10.813, 9.208, 9.93], [6.67, 6.946, 7.349], [7.396, 11.415, 5.022], [7.26, 10.322, 1.849], [11.665, 2.211, 10.271], [7.396, 0.012, 2.922], [11.181, 2.318, 2.985], [4.769, 3.699, 0.046], [2.801, 11.397, 7.311], [2.817, 11.728, 4.947], [1.759, 6.608, 6.012], [9.329, 10.101, 4.693], [9.193, 3.612, 6.258], [1.479, 8.449, 7.442], [4.007, 6.577, 0.536], [4.999, 10.789, 1.636], [8.837, 1.831, 9.343], [12.199, 1.447, 4.908], [8.888, 1.786, 2.673], [3.537, 5.51, 7.152], [4.732, 0.211, 0.196], [6.681, 2.145, 9.943], [5.05, 6.193, 4.002], [7.269, 11.944, 7.238], [1.312, 1.641, 11.101], [10.385, 1.587, 6.354], [5.486, 8.897, 7.062], [2.302, 10.063, 11.331], [0.441, 11.614, 4.755], [3.808, 2.007, 1.289], [0.659, 11.997, 8.243], [5.763, 0.96, 8.181], [11.169, 10.725, 3.361], [4.275, 4.05, 10.217], [12.284, 5.214, 6.075], [7.405, 7.397, 11.508], [6.202, 6.518, 9.658], [10.972, 6.775, 7.263], [5.641, 5.405, 6.066], [10.86, 10.823, 8.276], [10.339, 9.023, 6.516], [6.424, 4.262, 9.129], [9.433, 4.259, 12.211], [6.469, 10.782, 10.497], [9.358, 0.163, 7.797], [0.969, 5.636, 0.093], [4.088, 10.183, 3.721], [9.095, 6.978, 2.761], [0.212, 5.663, 10.278], [6.858, 3.478, 5.693], [6.379, 1.926, 12.216], [0.794, 3.007, 6.461], [7.685, 9.644, 12.087], [12.286, 7.619, 9.035], [7.784, 8.752, 3.534], [6.002, 9.53, 4.874], [12.056, 1.727, 8.01], [0.909, 11.786, 10.605], [3.969, 1.334, 4.607], [9.004, 4.151, 8.551], [11.656, 8.635, 2.431], [2.992, 8.464, 2.624], [8.806, 6.489, 8.01], [4.203, 11.25, 10.76], [3.782, 0.254, 8.974], [9.904, 1.048, 11.223], [1.647, 9.675, 1.129], [5.508, 1.525, 2.869]]}}, "run_times": ["melt and quenches on learned NEPs in LAMMPS, and an anneal on PET-MAD-S 1.6, 6 runs (114 to 117 atoms): 5,055 to 6,121 s each on 4 vCPUs (AMD EPYC).", "r²SCAN+rVV10 relaxation in VASP, 6 runs (114 to 117 atoms): 396 to 1,560 s each on 16 vCPUs (AMD EPYC, Intel Xeon).", "r²SCAN response to a field in VASP, 4 runs (114 to 117 atoms): 1,115 to 2,680 s each on 16 vCPUs (AMD EPYC, Intel Xeon).", "r²SCAN+rVV10 force constants in VASP, 4 runs (114 to 117 atoms): 701 to 1,485 s each on 16 vCPUs (AMD EPYC).", "r²SCAN+rVV10 elastic constants in VASP, 6 runs (114 to 117 atoms): 1,158 to 1,615 s each on 16 vCPUs (AMD EPYC).", "HSE06 levels in VASP, 4 runs (114 to 117 atoms): 97 to 164 s each on 16 vCPUs (AMD EPYC).", "r²SCAN optical spectrum in VASP, 4 runs (114 to 117 atoms): 625 to 1,355 s each on 16 vCPUs (AMD EPYC, Intel Xeon).", "r²SCAN response to a field in VASP (again, by damped steps, as the Born charges had missed their sum rule) (114 atoms): 14,431 s on 16 vCPUs (AMD EPYC)."]}